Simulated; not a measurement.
{"formula": "Li2Rh3B2", "space_group": "Pbam", "property": "Seebeck coefficient against doping and temperature", "of": {"carriers": "holes"}, "method": {"name": "Boltzmann equation at a constant relaxation time, on r²SCAN's bands with spin–orbit coupling", "program": "The DFT code and BoltzTraP2 26.3.1", "known_error": "In our tests on six undoped semimetals at 300 K, it had the wrong sign in four, and missed the measured coefficients by 9 to 177 μV/K. In later tests with the DFT code on ScAs and WSi₂, whose bands overlap by over 1 eV, it had the right signs, and missed their small coefficients by up to 7 μV/K. Our only test on a doped crystal whose bands overlap by over 0.1 eV in r²SCAN was Cu₃SbSe₄, which is really a semiconductor, and there it missed measured coefficients by up to 340 μV/K."}, "notes": ["Each mass is that of one parabolic band with as many holes and the same conductivity or Seebeck coefficient. Those are of the holes alone, and count the undoped crystal's own among them.", "The values without an axis are for grains of all orientations side by side.", "While one sign of carrier conducts, the coefficient depends on how the relaxation time changes with energy, and not on its length. The second set of values has scattering in proportion to the density of states, which in doped crystals missed measurements by more, nearly always falling short, and sometimes had the wrong sign. Among undoped semimetals it had the measured sign in CoSi, NbP, NbAs, TaAs and ScAs, but on r²SCAN's bands not in Fe₂VAl.", "Doping only moves the Fermi level in the static crystal's bands, which is crude at 10²¹ per cm³. Phonon drag and polarons are left out, and whether the crystal can be so doped or so heated isn't calculated."], "caution": "Some of these results are doubtful; see the notes after them.", "structure": {"cell": {"a": 5.753, "b": 9.461, "c": 2.828}, "sites": [["Li", "4g", 0.161, 0.4256, 0], ["Rh", "2b", 0, 0, 0.5], ["Rh", "4h", 0.1664, 0.7216, 0.5], ["B", "4g", 0.0631, 0.1688, 0]], "relaxed_in": "r²SCAN", "starting_structure": "a calculated one from the Materials Project"}, "values": {"seebeck_coefficient_microvolt_per_K": null}, "ground_state": {"method": "r²SCAN", "program": "dft", "energy_above_hull_meV_per_atom": 0, "magnetic_order": "none"}, "notes_on_the_results": {"notes": ["The interpolation puts a band edge 52 meV beyond every calculated level, which is more than our check allows. So the figures are only a guide, and aren't counted as this crystal's values.", "The undoped crystal's own electrons and holes change the coefficient by 10 μV/K or more up to 10²¹ per cm³ at 300 K, up to 10²¹ at 600 K and up to 10²¹ at 900 K, and the second set's often at heavier doping and lower temperature too. Those values hang on the overlap, and on giving electrons and holes the same relaxation time. r²SCAN can close a real gap.", "The bands have an overlap of 2.17 eV, against an overlap of 1.95 eV without spin–orbit coupling. A narrow gap or an overlap can change much with the method, and these results with it.", "Within 0.3 eV of their top, the valence bands have maxima at a point near k = (0.5, 0.5, 0.36) (2 valleys) and at a point near k = (0, 0.5, 0.33) (2 valleys, 0.25 eV lower). Here k is in the reciprocal axes of the conventional cell. Valleys with a barrier of under 15 meV between them count as one.", "BoltzTraP2 interpolated the bands from 813 k-points that symmetry leaves distinct, and misses further points in and around the overlap by about 11 meV.", "If the real crystal has a gap, even HSE06 may leave it too narrow or closed, since the structure was relaxed without one, which can move the bonds that set it.", "The undoped values hang on the overlap, and the coefficient above all on the assumption that electrons and holes have the same relaxation time. At 300, 600 and 900 K the two sets disagree even in its sign, so the bands alone don't settle it.", "The highest power factor is sought among the dopings of 10¹⁷ to 10²¹ per cm³ that give the coefficient the carriers' own sign, and leave the Fermi level within 0.5 eV of the overlap. At 300, 600 and 900 K it is still rising at one of those limits. At 300, 600 and 900 K its coefficient is under 100 μV/K in size, so the carriers' own conduction of heat would leave a poor thermoelectric."]}, "run_times": {"this_property": ["r²SCAN+SOC single point with band energies, 4 runs (14 atoms, 300 k-points): from 22 s (bands at 54 k-points) to 78 s (bands at 272 k-points) on 16 vCPUs (Intel Xeon), summing to 3.3 min.", "BoltzTraP2, band interpolation and Boltzmann transport (14 atoms, 20 bands, 813 irreducible k-points): 31 s on 4 vCPUs (Intel Xeon).", "BoltzTraP2, band interpolation and search for valleys (14 atoms, 20 bands, 813 irreducible k-points): 19 s on 4 vCPUs (Intel Xeon).", "Together these used 56 vCPU-minutes."]}}